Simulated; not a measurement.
{"property": "migration barrier of a dopant or an impurity", "host": "WS2", "host_structure": "bulk 2H", "guest": "H", "defect": "interstitial H", "charge": 1, "unpaired_electrons": 0, "choice_of_charge": "A rough first look in r²SCAN tried the charges +1 and −1. This one was taken as the lowest of those over part of the gap. It needn't be the stable one at a given Fermi level.", "definition": "The highest point of the lowest path that was found on which the guest can travel without end in at least one direction, counted from the defect's lowest form (a form is a relaxed local minimum), at a fixed charge and spin. As for diffusion in equilibrium, the path needn't pass through that form, though a guest that starts there has to get out of it first. The guest may take a host atom's site while that atom stays beside it (within 3.3 Å for the lowest form, unless the path has a lower one, and about 4.7 Å on the way, or 0.3 Å more in the larger cell). It leaves out the energy to form the defect, and any trapping at others.", "method": "Plane-wave PAW DFT in our DFT code, on the host's measured lattice (Schutte et al., 1987, doi:10.1016/0022-4596(87)90057-0), with the supercell fixed and all atoms free, but for one far atom in each layer, whose two coordinates along the layer were fixed to keep the layers in register. Forms were relaxed from many starts and joined by climbing-image elastic bands, in r²SCAN at 420 eV, in 72 sites with one mean-value k-point. The search then went on from its low forms and hops in 192 sites with one mean-value k-point. In all it took 74 relaxations and 42 bands in r²SCAN. r²SCAN's barrier is from single points on the deciding structures, at 520 eV with 2×2×2 k-points. HSE06's adds to each of those the change from r²SCAN to HSE06 in the 72-site cell, where both relaxed the forms and the bands. HSE06 had no search of its own. The barrier has no spin polarisation. Single points at 420 eV, with the searches' k-points, then tested the lowest form and the highest saddle against r²SCAN's triplet and, if that lay under 2.5 eV above, against a start with opposite spins. Warnings about magnetism can come from those. A charged cell has a uniform background, and no correction, which would nearly cancel in a barrier. There is no zero-point, thermal, spin–orbit or added dispersion term.", "known_errors": "Against measured barriers of interstitials, r²SCAN missed 13 in covalent semiconductors, mostly silicon, by 0.11 eV on average (at worst 0.75 too low); 5 of H, Li and He in TiO₂, SnO₂ and In₂O₃ by 0.42 eV on average (at worst 1.15 too low); and 10 loosely measured ones, most in nitrides, by 0.43 eV on average (at worst 1.15 too low). HSE06 did about as well. None was of a halogen or in HfO₂, ZrO₂ or Al₂O₃, and a measured barrier can include trapping or be along a harder direction. The search can miss a lower form or path. A second one, with other random starts and twice the effort, moved 3 of 97 barriers by over 0.1 eV. VASP, on the same structures, came within 0.02 eV of 18 r²SCAN barriers of closed-shell defects in hosts with a gap, on average, and 0.11 at worst.", "migration_barrier_eV": {"r2SCAN": 0.28, "HSE06": 0.29}, "r2SCAN_barrier_is_for_travel": "within the (0 0 1) plane", "directions": {"about": "These are r²SCAN's as relaxed, and those by extent count from form A. Directions and planes are in the conventional cell, and stand for their equivalents, which together may span more dimensions than one path does. All but the lowest had a lighter search, and so are upper bounds.", "r2SCAN_barriers_by_extent_of_travel_eV": {"within the (0 0 1) plane": 0.29, "in all three dimensions": 1.02}}, "path": {"about": "Structures and energies here are r²SCAN's as relaxed, before the final single points, and energies count from form A. A letter stands for all of a form's copies by symmetry, and a hop may be taken either way. Up to five of the lowest forms are listed, with those on the path. Other atoms than those named may lie well off their sites.", "forms": {"A": {"r2SCAN_energy_eV": 0.0, "is": "H between the sites. Nearest to the guest are 3 W at 1.85 Å."}, "B": {"r2SCAN_energy_eV": 0.1, "is": "H between the sites. Nearest to the guest are 1 S at 1.36 Å."}, "C": {"r2SCAN_energy_eV": 0.55, "is": "H between the sites. Nearest to the guest are 1 S at 1.45 Å and 1 W at 1.94 Å."}}, "hops": [{"hop": 1, "between": ["B", "B"], "largest_moves": "H by 1.9 Å", "r2SCAN_energies_along_it_eV": [0.1, 0.16, 0.29, 0.16, 0.1], "is_the_highest": true}], "a_sequence_of_hops_that_repeats": [1], "at_the_highest_saddle": "Nearest to the guest are 2 S at 1.67 Å.", "r2SCAN_top_of_the_lowest_path_found_that_passes_through_A_as_relaxed_eV": 1.02}, "r2SCAN_as_relaxed_by_sites_in_the_supercell_eV": {"72": 0.28, "192": 0.28, "72, for the larger cell's form and saddle": 0.28}, "structures": {"about": "The cells are the host's measured ones. The atoms are those within 4.5 Å of the guest, in Å from it, as r²SCAN relaxed them. The saddle needn't lie beside the lowest form.", "space_group": "P6_3/mmc (194)", "conventional_cell_ang": [[3.153, 0.0, 0.0], [-1.577, 2.731, 0.0], [0.0, 0.0, 12.323]], "supercell_ang": [[12.612, 0.0, 0.0], [-6.306, 10.922, 0.0], [0.0, 0.0, 24.646]], "lowest_form": ["H 0.00 0.00 0.00", "W 1.60 0.92 0.00", "W 0.00 -1.85 0.00", "W -1.60 0.92 0.00", "S 0.00 1.85 1.58", "S 0.00 1.85 -1.58", "S 1.60 -0.93 -1.58", "S 1.60 -0.93 1.58", "S -1.61 -0.93 1.58", "S -1.61 -0.93 -1.58", "W 0.00 3.66 0.00", "W 3.17 -1.83 0.00", "W -3.17 -1.83 0.00", "S 3.16 1.82 1.57", "S 3.16 1.82 -1.57", "S -3.16 1.82 1.57", "S -3.16 1.82 -1.57", "S 0.00 -3.65 -1.57", "S 0.00 -3.65 1.57"], "highest_saddle": ["H 0.00 0.00 0.00", "S 0.71 0.41 1.46", "S -0.71 -0.41 -1.46", "S 2.41 -0.44 -1.51", "S -2.41 0.44 1.51", "S 0.82 2.31 -1.51", "S -0.82 -2.31 1.51", "W 0.84 0.48 -3.06", "W -0.84 -0.48 3.06", "S -0.83 3.19 1.49", "S 0.83 -3.19 -1.49", "S 2.35 -2.32 1.49", "S -2.35 2.32 -1.49", "W 0.75 2.27 3.02", "W -0.75 -2.27 -3.02", "W 2.34 -0.48 3.02", "W -2.34 0.48 -3.02", "S 2.35 3.18 1.48", "S 3.93 0.44 1.48", "S -3.93 -0.44 -1.48", "S -2.35 -3.18 -1.48", "W -2.39 2.27 3.07", "W 0.77 -3.20 3.07", "W -0.77 3.20 -3.07", "W 2.39 -2.27 -3.07"]}, "warnings_in_any_run_including_those_set_aside": {"cutoff_below_recommended": "The cutoff of 420 eV is below the recommended 500 eV.", "neb_end_point": "The last end point has a residual force of 0.0551 eV/Å, so the barrier from this end point is underestimated.", "lost_moment": "An atom or the cell lost its initial magnetic moment."}, "run_times": ["a first look at one charge, with several r²SCAN relaxations side by side, in our DFT code (73 atoms): 154 s on 16 vCPUs (AMD EPYC).", "a stretch of the search, which is many r²SCAN relaxations and elastic bands, in our DFT code, 2 runs (73 to 193 atoms): 2,927 to 3,877 s each on 16 vCPUs (AMD EPYC).", "r²SCAN single point, in our DFT code, 2 runs (73 atoms): 19 to 35 s each on 16 vCPUs (AMD EPYC).", "r²SCAN single point, at the higher cutoff and on the finer mesh, in our DFT code, 3 runs (193 atoms): 170 to 281 s each on 16 vCPUs (AMD EPYC).", "relaxations in r²SCAN and then in HSE06, in our DFT code, 2 runs (73 atoms): 82 s each on 16 vCPUs (AMD EPYC).", "elastic bands in r²SCAN and then in HSE06, with their ends' relaxations, in our DFT code (73 atoms): 364 s on 16 vCPUs (AMD EPYC).", "HSE06 single point, in our DFT code (73 atoms): 70 s on 16 vCPUs (AMD EPYC).", "r²SCAN single points that test a closed shell against spin-polarised states, in our DFT code (193 atoms): 390 s on 16 vCPUs (AMD EPYC).", "r²SCAN and HSE06 single points that test a closed shell against spin-polarised states, in our DFT code, 2 runs (73 atoms): 388 to 471 s each on 16 vCPUs (AMD EPYC)."]}